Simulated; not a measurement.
{"subject": "Segregation of Pd to the coincidence interface of Cu(111) with Ti-terminated TiN(111)", "series": ["Guests at the coincidence interface of Cu(111) with Ti-terminated TiN(111), in which the guest changes", "Pd at the interfaces of Cu (fcc), in which the other material or the faces that meet changes"], "method": "Plane-wave PAW r²SCAN, at a cutoff of 510 eV, with no spin–orbit coupling, zero-point energy or entropy. The periodic cell has 147 sites and one guest for every 0.66 nm² of the interface, 8.8 Å from its images. Its size is fixed, and its second interface, whose atoms are held, is 14.7 Å away across the Cu. The learned potential PET-MAD proposed forms at the interface from 19 starts. r²SCAN relaxed 6 of those forms, mostly the likeliest to be lowest. The perfect crystal, in a cell of 108 sites, was searched likewise. The starts had the guest both on sites and in holes, and an atom that it replaces goes to the perfect crystal. A guest beside a vacancy wasn't tried, and a large one may lie lower there. Nor was it tried on the sites of the TiN or inside that, where it may lie lower. Relaxations ran to 0.015 eV/Å, looser than the program's default, on 6 k-points with a Gaussian smearing of 0.25 eV. Each energy is a single point on 35 k-points, at a smearing of 0.15 eV, with a search for lower electronic states, extrapolated to no smearing. In those the program solves a few k-points and interpolates to the rest, which isn't its default, and the search's trials take a coarser mesh. The other cells' meshes are about as dense. The other methods are such single points on r²SCAN's lowest structures, scaled to their own volume of Cu: PBEsol (480 eV, lengths × 0.9964) and RPBE (480 eV, lengths × 1.0269). Neighbours are an element's atoms up to 1.25 times as far as its nearest. A segregation energy is a form's energy less that of the guest's lowest form in the perfect crystal, so a negative one means that the interface binds it. Whether the guest would dissolve or precipitate isn't tested.", "known_errors": "In our tests on 6 cases at interfaces, twice the area moved the lowest segregation energy by 0.04 eV on average (8% of the mean size, and at most 0.11 eV), and the change in the work of separation by 0.07 eV on average (8% of the mean size, and at most 0.18 eV). Harder searches on other potentials found a form over 0.05 eV lower, in the bulk or at the interface, in none of 20 random cases, and on the faces in 4 of 20. None of those tests had a compound wire or SiO2. ", "lab_check": "Too few measurements could be compared to pass or fail our segregation energies at interfaces. Against the only one, a loosely measured enthalpy at Al's interface with Al₂O₃, r²SCAN bound the guest too weakly, by 57% of the measured size.", "clean_interface": {"method": "r²SCAN", "surface_cells_of_wire_and_partner": [4, 3], "angle_between_their_shortest_lattice_vectors_deg": 30.0, "wire_strain_percent": 0, "partner_principal_strains_percent": [-2.4, -2.4], "wire_thickness_A": 14.7, "partner_thickness_A": 9.6, "wire_atoms_in_a_full_layer": 12, "wire_atoms_added_at_the_interface": 0, "wires_outer_layers": [{"atoms": 12, "spacing_from_the_partners_first_layer_A": 2.27}], "pairs_across_the_interface": {"Cu-N": {"shortest_A": 3.52}, "Cu-Ti": {"shortest_A": 2.5, "within_3.5_A": {"pairs_per_nm2": 54.2, "mean_A": 2.87}}}, "work_of_separation_J_m2": 3.65, "work_of_parting_one_layer_within_the_wire_J_m2": 3.0, "found_by": "learned potentials' searches over translations and the number of the wire's atoms, with the lowest forms relaxed in r²SCAN. The orientation and termination were chosen, and the interface was kept sharp."}, "in_the_perfect_crystal": [{"form": "in place of Cu", "r²SCAN": {"site_without_the_guest": {"neighbours": "12 Cu at a mean 2.53 Å", "Voronoi_volume_A3": 11.4}, "guest_to_neighbours_A": {"Cu": [2.57, 2.57, 2.57, 2.57, 2.57, 2.57, 2.57, 2.57, 2.57, 2.57, 2.57, 2.57]}, "guest_Voronoi_volume_A3": 12.0, "largest_move_of_the_host_A": 0.04, "guest_Bader_charge_e": -0.41, "guest_Hirshfeld_moment_muB": 0.0}, "PBEsol": {"guest_Hirshfeld_moment_muB": 0.0}, "RPBE": {"guest_Hirshfeld_moment_muB": 0.0}}], "at_the_interface": [{"form": "in place of Cu, 1.2 Å from the plane (the roomiest site)", "such_places_per_nm2": 13.55, "r²SCAN": {"site_without_the_guest": {"neighbours": "9 Cu at a mean 2.54 Å and 2 Ti at a mean 2.81 Å", "Voronoi_volume_A3": 12.5}, "guest_to_neighbours_A": {"Ti": [2.43], "Cu": [2.48, 2.57, 2.59, 2.59, 2.61, 2.62, 2.63, 2.68, 2.68]}, "guest_Voronoi_volume_A3": 13.1, "largest_move_of_the_host_A": 0.09, "guest_Bader_charge_e": -0.74, "guest_Hirshfeld_moment_muB": 0.0, "segregation_energy_eV": -0.26}, "PBEsol": {"guest_Hirshfeld_moment_muB": 0.0}, "RPBE": {"guest_Hirshfeld_moment_muB": 0.0}}, {"form": "in place of Cu, 1.1 Å from the plane", "such_places_per_nm2": 4.52, "r²SCAN": {"site_without_the_guest": {"neighbours": "9 Cu at a mean 2.55 Å and 3 Ti at a mean 2.75 Å", "Voronoi_volume_A3": 12.3}, "guest_to_neighbours_A": {"Cu": [2.5, 2.5, 2.5, 2.66, 2.66, 2.66, 2.67, 2.68, 2.68], "Ti": [2.71, 2.73, 2.73]}, "guest_Voronoi_volume_A3": 12.9, "largest_move_of_the_host_A": 0.12, "guest_Bader_charge_e": -0.92, "guest_Hirshfeld_moment_muB": 0.0, "segregation_energy_eV": -0.08}}, {"form": "in place of Cu, 3.2 Å from the plane (the tightest site)", "such_places_per_nm2": 4.52, "r²SCAN": {"site_without_the_guest": {"neighbours": "12 Cu at a mean 2.53 Å", "Voronoi_volume_A3": 11.4}, "guest_to_neighbours_A": {"Cu": [2.55, 2.55, 2.55, 2.57, 2.57, 2.57, 2.58, 2.59, 2.59, 2.59, 2.59, 2.59]}, "guest_Voronoi_volume_A3": 12.0, "largest_move_of_the_host_A": 0.06, "guest_Bader_charge_e": -0.43, "guest_Hirshfeld_moment_muB": 0.0, "segregation_energy_eV": 0.0}}, {"form": "in place of Cu, 3.2 Å from the plane", "such_places_per_nm2": 13.55, "r²SCAN": {"site_without_the_guest": {"neighbours": "12 Cu at a mean 2.54 Å", "Voronoi_volume_A3": 11.5}, "guest_to_neighbours_A": {"Cu": [2.54, 2.55, 2.55, 2.56, 2.56, 2.58, 2.58, 2.58, 2.58, 2.59, 2.63, 2.63]}, "guest_Voronoi_volume_A3": 12.1, "largest_move_of_the_host_A": 0.07, "guest_Bader_charge_e": -0.42, "guest_Hirshfeld_moment_muB": 0.0, "segregation_energy_eV": 0.01}}, {"form": "near a site of Cu, whose atom it has pushed into a hole, 1.0 Å from the plane", "such_places_per_nm2": 13.55, "r²SCAN": {"site_without_the_guest": {"neighbours": "9 Cu at a mean 2.54 Å and 2 Ti at a mean 2.81 Å", "Voronoi_volume_A3": 12.5}, "guest_off_that_site_A": 0.91, "guest_to_neighbours_A": {"Cu": [2.41, 2.43, 2.46, 2.47, 2.5, 2.53, 2.7, 2.86], "Ti": [2.55, 2.67]}, "guest_Voronoi_volume_A3": 12.6, "largest_move_of_the_host_but_for_the_pushed_atom_A": 0.95, "guest_Bader_charge_e": -0.81, "guest_Hirshfeld_moment_muB": 0.0, "segregation_energy_eV": 1.14}}, {"form": "interstitial, 0.9 Å from the plane", "such_places_per_nm2": 4.52, "r²SCAN": {"nearest_site_of_the_clean_cell_A": 1.47, "guest_to_neighbours_A": {"Cu": [2.43, 2.43, 2.43, 2.48, 2.57, 2.57, 2.57], "Ti": [2.67, 2.68, 2.68]}, "guest_Voronoi_volume_A3": 12.6, "largest_move_of_the_host_A": 1.01, "guest_Bader_charge_e": -0.86, "guest_Hirshfeld_moment_muB": 0.0, "segregation_energy_eV": 1.21}}], "lowest_form": {"segregation_energy_eV": {"r²SCAN": -0.26, "PBEsol": -0.27, "RPBE": -0.27}, "agreement": "The methods agree on the sign. In r²SCAN, PBEsol and RPBE the interface binds the guest. They span 0.01 eV, or 4% of the largest."}, "cohesion": {"method": "The cell is parted between its two materials by 13 Å of vacuum, with a dipole correction, and relaxed. The change in the work of separation is the guest's energy on the faces less that in its lowest form at the interface (Rice and Wang's measure), so a positive one strengthens it and a negative one embrittles it. This is ideal brittle parting, with no plasticity, and it matters only as far as the guest gathers there. r²SCAN relaxed 5 of the potential's forms on the faces. The two materials stay joined at the cell's second interface.", "lab_check": "This sort missed its lab check, of the sign of a guest's effect on adhesion. With the guest in the lowest form that counted on either face, r²SCAN (in some cases r²SCAN+rVV10) had the right sign in 12 of 13 cases where it lowers a measured adhesion, and in 6 of 11 where it raises one (3 of 11 before we found values on oxides' faces unsound, and stopped counting them). With the guest kept on the wire's face those were 9 of 13 and 9 of 11. Most of the measurements are loose, and a bare face can be far more reactive than a real one.", "doubts": ["Some of these results are doubtful; see the notes after them."], "with_the_guest_on_the_face_of_the_wire": {"form": "in place of Cu, in the outermost plane of the face of Cu", "r²SCAN": {"site_without_the_guest": {"neighbours": "9 Cu at a mean 2.52 Å"}, "guest_to_neighbours_A": {"Cu": [2.57, 2.57, 2.57, 2.57, 2.57, 2.57, 2.59, 2.59, 2.6]}, "largest_move_of_the_host_A": 0.05, "guest_Bader_charge_e": -0.39, "guest_Hirshfeld_moment_muB": 0.0, "change_in_work_function_eV": 0.0, "segregation_energy_eV": -0.18}, "PBEsol": {"guest_Hirshfeld_moment_muB": 0.0}, "RPBE": {"guest_Hirshfeld_moment_muB": 0.0}, "change_in_work_of_separation_eV_per_guest": {"r²SCAN": 0.07, "PBEsol": 0.13, "RPBE": 0.13}, "at_this_coverage": {"r²SCAN": {"J_m2": 0.02, "percent_of_the_clean_work": 0.5}}, "agreement": "The methods agree on the sign. In r²SCAN, PBEsol and RPBE it raises the work of this parting, which isn't the easiest. They span 0.06 eV, or 46% of the largest."}, "with_the_guest_on_the_face_of_the_other_material": {"form": "added, 1.9 Å beyond the outermost plane of the face of TiN", "r²SCAN": {"guest_to_neighbours_A": {"Ti": [2.55, 2.55, 2.55], "N": [3.12]}, "largest_move_of_the_host_A": 0.04, "guest_Bader_charge_e": -0.97, "guest_Hirshfeld_moment_muB": 0.27, "change_in_work_function_eV": -0.33, "segregation_energy_eV": -0.29}, "PBEsol": {"guest_Hirshfeld_moment_muB": 0.06}, "RPBE": {"guest_Hirshfeld_moment_muB": 0.21}, "change_in_work_of_separation_eV_per_guest": {"r²SCAN": -0.03, "PBEsol": 0.05, "RPBE": -0.25}, "at_this_coverage": {"r²SCAN": {"J_m2": -0.01, "percent_of_the_clean_work": -0.2}}, "agreement": "In RPBE it lowers the work of separation of the interface. In r²SCAN and PBEsol the value is within 0.05 eV of zero. They span 0.30 eV, or 120% of the largest."}, "notes_on_the_results": {"doubts": ["In r²SCAN, PBEsol and RPBE, on the faces, the cell without the guest is magnetic, and the guest can change its moments.", "The clean Cu parts more easily within itself, so this isn't where the joint would break, and its own atoms may also gain by staying on the other face."]}}, "structure": {"about": "The lowest form at the interface, relaxed in r²SCAN, in Å, from the guest outwards. The interface is normal to z.", "cell": [[7.585, 4.379, 0.0], [-7.585, 4.379, 0.0], [0.0, 0.0, 24.258]], "atoms": "Pd 0.00 0.00 0.00; Ti -1.01 0.01 2.21; Cu 2.48 0.01 0.00; Cu 1.08 -2.33 -0.09; Cu 1.09 2.34 -0.10; Cu 1.16 0.77 -2.19; Cu -1.50 -2.13 -0.11; Cu -1.51 2.14 -0.11; Cu -0.15 -1.47 -2.18; Cu -2.68 0.01 -0.01; Cu -1.40 0.72 -2.17; Ti 1.58 -1.42 2.20; Ti 1.58 1.44 2.20; N 0.71 0.01 3.37; Cu 2.36 -1.44 -2.16; Cu -0.17 2.93 -2.17; Cu -2.69 -1.44 -2.17; Ti -0.94 -2.93 2.20; Ti -0.94 2.96 2.20; N -1.80 -1.46 3.36; N -1.80 1.49 3.37; Cu 3.59 -2.10 -0.10; Cu 3.59 2.12 -0.10; Cu 3.66 0.72 -2.18; Ti -3.48 -1.42 2.20; Ti -3.48 1.45 2.20; Cu 2.39 2.94 -2.19; Cu 1.13 -3.67 -2.17; Cu 1.12 -0.71 -4.23; Cu -0.14 1.47 -4.23; N 0.73 -2.90 3.36; N 0.73 2.92 3.36; Cu -1.40 -0.72 -4.23; Cu -3.91 0.76 -2.17; Ti 4.07 0.01 2.20; Ti -0.12 -1.45 4.58; Ti -0.12 1.48 4.58; N 3.26 -1.45 3.36; N 3.26 1.48 3.36; Cu 5.02 0.00 -0.11; Cu -5.08 0.01 -0.10; Cu 2.40 1.47 -4.24; Cu -0.13 -2.91 -4.24; Ti 2.41 0.01 4.59; Cu -2.66 1.47 -4.24; Ti -2.65 0.01 4.59; N -4.35 0.01 3.36; Cu 4.90 -1.45 -2.19; Cu 3.65 -0.72 -4.24; Cu 2.39 -2.91 -4.22; Cu 1.12 3.65 -4.24; Cu -3.93 -0.71 -4.24; Ti 2.41 -2.90 4.58; N -0.96 0.01 5.85; Ti 2.41 2.93 4.58; N 1.56 -1.45 5.85; N 1.56 1.47 5.85; Cu -0.14 0.01 -6.29; Ti -6.05 0.01 2.20; N -0.96 -2.91 5.85; Cu 6.20 0.75 -2.18; N -0.96 2.94 5.85; Cu 4.92 1.47 -4.23; N 5.77 0.01 3.35; Cu 2.39 0.01 -6.29; Cu 1.13 -2.18 -6.29; Cu 1.13 2.20 -6.30; Cu -1.40 -2.18 -6.29; Cu -1.40 2.20 -6.30; Cu -2.66 0.01 -6.29; Ti 4.94 -1.44 4.58; Ti 4.94 1.47 4.58; N -3.49 -1.45 5.85; N -3.49 1.48 5.85; N 4.09 0.01 5.85; Ti 0.71 0.01 7.12; Cu 7.43 0.01 0.00; Ti -1.81 -1.45 7.12; Ti -1.81 1.48 7.12; Cu 6.18 -0.72 -4.24; Cu 3.66 -2.18 -6.29; Cu 3.66 2.20 -6.30; Ti 0.72 -2.90 7.12; Ti 0.72 2.93 7.12; Ti 3.25 -1.45 7.12; Ti 3.25 1.48 7.12; Cu 4.92 0.01 -6.29; Cu -5.19 0.01 -6.29; Ti -4.34 0.01 7.12; N -6.02 0.01 5.85; Cu 1.13 0.74 -8.35; N -0.12 -1.44 8.36; Cu -0.13 -1.45 -8.36; N -0.12 1.48 8.36; Cu -1.40 0.75 -8.35; N 2.41 0.02 8.31; N -2.65 0.02 8.31; Ti 7.47 0.01 4.58; Cu 2.40 -1.45 -8.35; Cu -0.13 2.93 -8.35; Cu -2.65 -1.45 -8.35; Cu 3.66 0.75 -8.35; Ti 5.77 0.01 7.12; N 2.41 -2.90 8.36; Cu 1.13 -3.63 -8.35; Cu 2.40 2.93 -8.36; N 2.41 2.94 8.36; Cu -3.93 0.74 -8.35; Ti -1.00 0.02 9.50; Ti 1.58 -1.42 9.50; Ti 1.58 1.45 9.50; Cu 7.45 0.01 -6.29; Cu 4.92 -1.45 -8.36; N 4.93 -1.44 8.36; N 4.93 1.48 8.36; Ti -0.95 -2.93 9.50; Ti -0.95 2.96 9.50; Ti -3.48 -1.42 9.50; Ti -3.48 1.45 9.50; Ti 4.06 0.02 9.50; Cu 6.18 0.74 -8.35; Cu 1.16 -0.74 -10.41; Cu -0.13 1.47 -10.41; Cu -1.38 -0.69 -10.41; Cu 2.37 1.47 -10.41; Cu -0.16 -2.91 -10.41; Cu -2.69 1.47 -10.41; Cu 3.67 -0.69 -10.41; Cu 2.40 -2.90 -10.41; Cu 1.14 3.69 -10.41; Cu -3.90 -0.74 -10.41; N 7.46 0.02 8.31; Ti -6.05 0.02 9.50; Cu 4.93 1.47 -10.41; Cu 0.01 0.02 11.78; Cu 2.41 0.02 11.71; Cu -2.65 0.02 11.71; Cu -1.46 -2.06 11.78; Cu 1.08 -2.29 11.78; Cu -1.45 2.09 11.78; Cu 1.07 2.32 11.78; Cu 6.21 -0.74 -10.41; Cu 3.60 -2.06 11.78; Cu 3.60 2.09 11.78; Cu -5.04 0.02 11.78; Cu 5.07 0.02 11.78; Cu 7.46 0.02 11.71"}, "run_times": ["relaxations with the learned potential PET-MAD, which propose the guest's sites, 3 runs (108 to 147 atoms): 156 to 278 s each on 16 vCPUs (AMD EPYC).", "r²SCAN relaxation, 14 runs (108 to 148 atoms): 95 to 2,518 s each on 8 vCPUs (AMD EPYC, Intel Xeon).", "r²SCAN single point, with a search for lower electronic states, in the DFT code, 4 runs (108 to 147 atoms): 36 to 212 s each on one H200.", "PBEsol stresses of the perfect crystal, for its lattice, in the DFT code (1 atoms): 4 s on 16 vCPUs (AMD EPYC).", "PBEsol single point, with a search for lower electronic states, in the DFT code, 2 runs (108 to 147 atoms): 315 to 1,905 s each on 16 vCPUs (AMD EPYC, Intel Xeon).", "PBEsol single point, with a search for lower electronic states, in the DFT code, 3 runs (108 to 147 atoms): 22 to 71 s each on one H200.", "RPBE stresses of the perfect crystal, for its lattice, in the DFT code (1 atoms): 5 s on 16 vCPUs (AMD EPYC).", "RPBE single point, with a search for lower electronic states, in the DFT code, 2 runs (108 to 147 atoms): 544 to 2,093 s each on 16 vCPUs (Intel Xeon).", "RPBE single point, with a search for lower electronic states, in the DFT code, 3 runs (108 to 148 atoms): 30 to 86 s each on one H100.", "r²SCAN single point, with a search for lower electronic states, in the DFT code, 6 runs (147 to 148 atoms): 915 to 2,362 s each on 16 vCPUs (AMD EPYC, Intel Xeon).", "RPBE single point, with a search for lower electronic states, in the DFT code, 2 runs (147 atoms): 28 to 65 s each on one H200.", "r²SCAN relaxation, 7 runs (147 to 148 atoms): 28 to 54 s each on one H100.", "r²SCAN relaxation, in which at least one calculation stopped for want of memory, 3 runs: 1,553 to 1,845 s each on 16 vCPUs (Intel Xeon).", "r²SCAN single point, with a search for lower electronic states, in the DFT code, 3 runs (147 to 148 atoms): 164 to 206 s each on one H100.", "PBEsol single point, with a search for lower electronic states, in the DFT code, 2 runs (147 to 148 atoms): 67 to 107 s each on one H100."]}